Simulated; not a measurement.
{"series": "ZnO with 4 Cd on cation sites, in a cell of 48 formula units, as a film", "what_changes": "the strain", "about": "These values are gathered from the members' own records, and the series may have further members that aren't given here. A pair of members is compared in the methods that have both. The methods disagree on it if two put it in opposite orders, each by more than any stated margin, and it's otherwise too close to tell if one is within that margin. Signs are counted likewise. A percentage is null where the mean size is within the margin. Agreement between methods doesn't show that they're right.", "quantities": [{"quantity": "the wurtzite phase's gap, in eV", "methods_and_checks": ["DFT, from structures that the learned potential PET-MAD proposed. Each semilocal functional has its own relaxations, and any other method is a single point on those of r²SCAN+rVV10. A film is a bulk cell, strained from its own composition's stress-free wurtzite phase. The gap counts a defect's level. The nearest checks against measurements follow. The HSE06 gap, against AlScN, AlBN, AlYN and ZnMgO films: 12% off on 13 values (mark 10%); the changes are 39% off; 7 of 8 go the right way. This missed our marks."], "members": [{"member": "-3%", "r²SCAN+rVV10": 0.99, "r²SCAN": 1.03, "PBEsol": 0.51, "LDA": 0.59, "HSE06": 2.3}, {"member": "-2%", "r²SCAN+rVV10": 1.01, "r²SCAN": 1.05, "PBEsol": 0.53, "LDA": 0.6, "HSE06": 2.32}, {"member": "-1%", "r²SCAN+rVV10": 1.02, "r²SCAN": 1.07, "PBEsol": 0.55, "LDA": 0.62, "HSE06": 2.34}, {"member": "0%", "r²SCAN+rVV10": 1.04, "r²SCAN": 1.08, "PBEsol": 0.56, "LDA": 0.64, "HSE06": 2.35}, {"member": "1%", "r²SCAN+rVV10": 1.05, "r²SCAN": 1.1, "PBEsol": 0.58, "LDA": 0.65, "HSE06": 2.36}, {"member": "2%", "r²SCAN+rVV10": 1.06, "r²SCAN": 1.11, "PBEsol": 0.59, "LDA": 0.66, "HSE06": 2.37}, {"member": "3%", "r²SCAN+rVV10": 1.07, "r²SCAN": 1.12, "PBEsol": 0.6, "LDA": 0.68, "HSE06": 2.37}], "agreement": {"margin": 0.03, "all methods": {"on_each_member's_sign": {"agree": 7, "disagree": 0}, "on_each_pair's_order": {"agree": 7, "disagree": 0, "too_close_to_tell": 14}}, "r²SCAN against r²SCAN+rVV10": {"on_each_member's_sign": {"agree": 7, "disagree": 0}, "on_each_pair's_order": {"agree": 9, "disagree": 0, "too_close_to_tell": 12}, "mean_difference": 0.0457, "mean_absolute_difference_as_percent_of_the_mean_size": 4.4, "mean_absolute_difference_in_changes_between_members_as_percent_of_their_mean_size": 16.2}, "PBEsol against r²SCAN+rVV10": {"on_each_member's_sign": {"agree": 7, "disagree": 0}, "on_each_pair's_order": {"agree": 9, "disagree": 0, "too_close_to_tell": 12}, "mean_difference": -0.474, "mean_absolute_difference_as_percent_of_the_mean_size": 45.9, "mean_absolute_difference_in_changes_between_members_as_percent_of_their_mean_size": 16.2}, "LDA against r²SCAN+rVV10": {"on_each_member's_sign": {"agree": 7, "disagree": 0}, "on_each_pair's_order": {"agree": 9, "disagree": 0, "too_close_to_tell": 12}, "mean_difference": -0.4, "mean_absolute_difference_as_percent_of_the_mean_size": 38.7, "mean_absolute_difference_in_changes_between_members_as_percent_of_their_mean_size": 16.2}, "HSE06 against r²SCAN+rVV10": {"on_each_member's_sign": {"agree": 7, "disagree": 0}, "on_each_pair's_order": {"agree": 7, "disagree": 0, "too_close_to_tell": 14}, "mean_difference": 1.31, "mean_absolute_difference_as_percent_of_the_mean_size": 126.7, "mean_absolute_difference_in_changes_between_members_as_percent_of_their_mean_size": 16.2}}}, {"quantity": "the barrier to uniform reversal by the layered hexagonal structure, in meV per formula unit", "methods_and_checks": ["DFT, from structures that the learned potential PET-MAD proposed. Each semilocal functional has its own relaxations, and any other method is a single point on those of r²SCAN+rVV10. A film is a bulk cell, strained from its own composition's stress-free wurtzite phase. A barrier is its top over the starting state, so it leaves out the larger climb from any lower structure on the way. Barriers have no measured values. The nearest checks against measurements follow, for r²SCAN+rVV10. The steepest slope of a uniform reversal's energy against its polarisation, in stress-free cells, against alloy films' coercive fields: 4.0 times as large on 9 values (mark 50%). This missed our marks. In clamped AlScN it's 6 times. Films switch by nuclei and moving walls. That slope's relative changes, against those of coercive fields: the changes are 39% off; 12 of 14 go the right way. This met our marks."], "members": [{"member": "-3%", "r²SCAN+rVV10": 375.2, "r²SCAN": 361.4, "PBEsol": 345.3, "LDA": 377.5, "HSE06": 380.9}, {"member": "-2%", "r²SCAN+rVV10": 345.9, "r²SCAN": 334.3, "PBEsol": 319.5, "LDA": 348.6, "HSE06": 358.2}, {"member": "-1%", "r²SCAN+rVV10": 288.1, "r²SCAN": 294.6, "PBEsol": 287.3, "LDA": 313.1, "HSE06": 354.7}, {"member": "0%", "r²SCAN+rVV10": 245.5, "r²SCAN": 243.0, "PBEsol": 241.4, "LDA": 262.6, "HSE06": 279.7}, {"member": "1%", "r²SCAN+rVV10": 192.8, "r²SCAN": 194.1, "PBEsol": 194.3, "LDA": 209.5, "HSE06": 229.9}, {"member": "2%", "r²SCAN+rVV10": 146.6, "r²SCAN": 150.7, "PBEsol": 152.2, "LDA": 162.5, "HSE06": 185.6}, {"member": "3%", "r²SCAN+rVV10": 105.9, "r²SCAN": 112.0, "PBEsol": 114.7, "LDA": 120.9, "HSE06": 145.5}], "agreement": {"margin": 2.0, "all methods": {"on_each_member's_sign": {"agree": 7, "disagree": 0}, "on_each_pair's_order": {"agree": 21, "disagree": 0}}, "r²SCAN against r²SCAN+rVV10": {"on_each_member's_sign": {"agree": 7, "disagree": 0}, "on_each_pair's_order": {"agree": 21, "disagree": 0}, "mean_difference": -1.41, "mean_absolute_difference_as_percent_of_the_mean_size": 2.7, "mean_absolute_difference_in_changes_between_members_as_percent_of_their_mean_size": 7.9}, "PBEsol against r²SCAN+rVV10": {"on_each_member's_sign": {"agree": 7, "disagree": 0}, "on_each_pair's_order": {"agree": 21, "disagree": 0}, "mean_difference": -6.47, "mean_absolute_difference_as_percent_of_the_mean_size": 4.5, "mean_absolute_difference_in_changes_between_members_as_percent_of_their_mean_size": 14.3}, "LDA against r²SCAN+rVV10": {"on_each_member's_sign": {"agree": 7, "disagree": 0}, "on_each_pair's_order": {"agree": 21, "disagree": 0}, "mean_difference": 13.5, "mean_absolute_difference_as_percent_of_the_mean_size": 5.6, "mean_absolute_difference_in_changes_between_members_as_percent_of_their_mean_size": 7.6}, "HSE06 against r²SCAN+rVV10": {"on_each_member's_sign": {"agree": 7, "disagree": 0}, "on_each_pair's_order": {"agree": 21, "disagree": 0}, "mean_difference": 33.5, "mean_absolute_difference_as_percent_of_the_mean_size": 13.8, "mean_absolute_difference_in_changes_between_members_as_percent_of_their_mean_size": 18.6}}}, {"quantity": "the barrier on the lowest free path found, in meV per formula unit", "methods_and_checks": ["DFT, from structures that the learned potential PET-MAD proposed. Each semilocal functional has its own relaxations, and any other method is a single point on those of r²SCAN+rVV10. A film is a bulk cell, strained from its own composition's stress-free wurtzite phase. A barrier is its top over the starting state, so it leaves out the larger climb from any lower structure on the way. On a free path the rows of atoms needn't reverse in step, so its barrier depends on the cell's size. The main method is r²SCAN+rVV10. The other methods have only the saddle that is highest in the main one. Barriers have no measured values. The nearest checks against measurements follow, for r²SCAN+rVV10. The steepest slope of a uniform reversal's energy against its polarisation, in stress-free cells, against alloy films' coercive fields: 4.0 times as large on 9 values (mark 50%). This missed our marks. In clamped AlScN it's 6 times. Films switch by nuclei and moving walls. That slope's relative changes, against those of coercive fields: the changes are 39% off; 12 of 14 go the right way. This met our marks."], "members": [{"member": "-3%", "r²SCAN+rVV10": 76.4, "r²SCAN": 68.6, "PBEsol": 65.8, "LDA": 75.3, "HSE06": 61.0}, {"member": "-2%", "r²SCAN+rVV10": 73.2, "r²SCAN": 65.9, "PBEsol": 63.3, "LDA": 72.2, "HSE06": 59.3}, {"member": "-1%", "r²SCAN+rVV10": 68.5, "r²SCAN": 61.6, "PBEsol": 59.0, "LDA": 67.4, "HSE06": 55.2}, {"member": "0%", "r²SCAN+rVV10": 64.9, "r²SCAN": 59.2, "PBEsol": 57.2, "LDA": 64.7, "HSE06": 56.0}, {"member": "1%", "r²SCAN+rVV10": 60.0, "r²SCAN": 55.1, "PBEsol": 53.3, "LDA": 60.2, "HSE06": 53.1}, {"member": "2%", "r²SCAN+rVV10": 54.8, "r²SCAN": 50.9, "PBEsol": 49.5, "LDA": 55.6, "HSE06": 50.7}, {"member": "3%", "r²SCAN+rVV10": 48.0, "r²SCAN": 45.2, "PBEsol": 44.3, "LDA": 49.3, "HSE06": 46.9}], "agreement": {"margin": 2.0, "all methods": {"on_each_member's_sign": {"agree": 7, "disagree": 0}, "on_each_pair's_order": {"agree": 19, "disagree": 0, "too_close_to_tell": 2}}, "r²SCAN against r²SCAN+rVV10": {"on_each_member's_sign": {"agree": 7, "disagree": 0}, "on_each_pair's_order": {"agree": 21, "disagree": 0}, "mean_difference": -5.61, "mean_absolute_difference_as_percent_of_the_mean_size": 8.8, "mean_absolute_difference_in_changes_between_members_as_percent_of_their_mean_size": 18.2}, "PBEsol against r²SCAN+rVV10": {"on_each_member's_sign": {"agree": 7, "disagree": 0}, "on_each_pair's_order": {"agree": 20, "disagree": 0, "too_close_to_tell": 1}, "mean_difference": -7.63, "mean_absolute_difference_as_percent_of_the_mean_size": 12.0, "mean_absolute_difference_in_changes_between_members_as_percent_of_their_mean_size": 25.1}, "LDA against r²SCAN+rVV10": {"on_each_member's_sign": {"agree": 7, "disagree": 0}, "on_each_pair's_order": {"agree": 21, "disagree": 0}, "mean_difference": -0.157, "mean_absolute_difference_as_percent_of_the_mean_size": 1.3, "mean_absolute_difference_in_changes_between_members_as_percent_of_their_mean_size": 9.3}, "HSE06 against r²SCAN+rVV10": {"on_each_member's_sign": {"agree": 7, "disagree": 0}, "on_each_pair's_order": {"agree": 19, "disagree": 0, "too_close_to_tell": 2}, "mean_difference": -9.09, "mean_absolute_difference_as_percent_of_the_mean_size": 14.3, "mean_absolute_difference_in_changes_between_members_as_percent_of_their_mean_size": 52.8}}}, {"quantity": "the polarisation that reverses by the layered hexagonal structure, in μC/cm²", "methods_and_checks": ["DFT, from structures that the learned potential PET-MAD proposed. Each semilocal functional has its own relaxations, and any other method is a single point on those of r²SCAN+rVV10. A film is a bulk cell, strained from its own composition's stress-free wurtzite phase. The nearest checks against measurements follow, for r²SCAN+rVV10. The polarisation, against the remanent one of AlScN, AlBN, AlYN, AlGdN, GaScN and ZnMgO films: 7% off on 15 values (mark 10%); the changes are 37% off; 6 of 6 go the right way. This met our marks."], "members": [{"member": "-3%", "r²SCAN+rVV10": 97.2, "r²SCAN": 96.1, "PBEsol": 97.1, "LDA": 100.3}, {"member": "-2%", "r²SCAN+rVV10": 92.5, "r²SCAN": 91.6, "PBEsol": 92.4, "LDA": 95.4}, {"member": "-1%", "r²SCAN+rVV10": 87.9, "r²SCAN": 87.1, "PBEsol": 87.9, "LDA": 90.7}, {"member": "0%", "r²SCAN+rVV10": 83.3, "r²SCAN": 82.8, "PBEsol": 83.6, "LDA": 86.1}, {"member": "1%", "r²SCAN+rVV10": 78.8, "r²SCAN": 78.4, "PBEsol": 79.4, "LDA": 81.6}, {"member": "2%", "r²SCAN+rVV10": 74.2, "r²SCAN": 74.1, "PBEsol": 75.2, "LDA": 77.1}, {"member": "3%", "r²SCAN+rVV10": 69.5, "r²SCAN": 69.8, "PBEsol": 70.9, "LDA": 72.5}], "agreement": {"margin": 0.3, "all methods": {"on_each_member's_sign": {"agree": 7, "disagree": 0}, "on_each_pair's_order": {"agree": 21, "disagree": 0}}, "r²SCAN against r²SCAN+rVV10": {"on_each_member's_sign": {"agree": 7, "disagree": 0}, "on_each_pair's_order": {"agree": 21, "disagree": 0}, "mean_difference": -0.5, "mean_absolute_difference_as_percent_of_the_mean_size": 0.7, "mean_absolute_difference_in_changes_between_members_as_percent_of_their_mean_size": 4.8}, "PBEsol against r²SCAN+rVV10": {"on_each_member's_sign": {"agree": 7, "disagree": 0}, "on_each_pair's_order": {"agree": 21, "disagree": 0}, "mean_difference": 0.443, "mean_absolute_difference_as_percent_of_the_mean_size": 0.6, "mean_absolute_difference_in_changes_between_members_as_percent_of_their_mean_size": 5.7}, "LDA against r²SCAN+rVV10": {"on_each_member's_sign": {"agree": 7, "disagree": 0}, "on_each_pair's_order": {"agree": 21, "disagree": 0}, "mean_difference": 2.9, "mean_absolute_difference_as_percent_of_the_mean_size": 3.5, "mean_absolute_difference_in_changes_between_members_as_percent_of_their_mean_size": 1.1}}}]}